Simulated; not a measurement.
{"series": "CH3N(CH2)CH2* → CH3NCH2* + CH2*, on the clean faces of conductors", "what_changes": "the face", "about": "These values are gathered from the members' own records, and the series may have further members that aren't given here. A pair of members is compared in the methods that have both. The methods disagree on it if two put it in opposite orders, each by more than any stated margin, and it's otherwise too close to tell if one is within that margin. Signs are counted likewise. A percentage is null where the mean size is within the margin. Agreement between methods doesn't show that they're right.", "quantities": [{"quantity": "the reaction's energy, in eV", "methods_and_checks": ["Plane-wave PAW DFT. rev-vdW-DF2 made the structures and vibrations, from starts that learned potentials proposed, and r²SCAN+rVV10, optB88-vdW and RPBE are single points on those structures. optB88-vdW is close kin to rev-vdW-DF2, so their agreement shows little, and RPBE has no dispersion, so it binds large fragments too weakly. A star marks what is adsorbed. Each fragment is alone in its cell on a clean face, where a film that grows is crowded and rough. Energies are electronic, with no zero-point energy unless they say so. Against 9 binding energies of H, O and small molecules on Ru, Rh and Ir, derived from measurements, the mean absolute error was 0.33 eV (29% of the mean size) in rev-vdW-DF2, 0.49 (43%) in r²SCAN+rVV10, 0.33 (29%) in optB88-vdW and 0.29 (25%) in RPBE. In rev-vdW-DF2, all of them were too strong. RPBE's error is mostly that of NH₃ and two alkanes, which it binds too weakly or not at all. In rev-vdW-DF2, 7 differences between them of over 0.2 eV (0.61 on average) were 25% off, and 100% had the right sign. So rev-vdW-DF2 missed our pass mark (0.2 eV and 25%, with differences under 50% off and 85% right in sign). Trends between faces are barely tested. No measured case had a halogen, a precursor or a large ligand, or was on Mo or a compound."], "members": [{"member": "Al₃Sc(111)", "rev-vdW-DF2": -0.87, "r²SCAN+rVV10": -0.99, "optB88-vdW": -0.93, "RPBE": -0.74}, {"member": "θ-CuAl₂(101)", "rev-vdW-DF2": -0.29, "r²SCAN+rVV10": -0.47, "optB88-vdW": -0.35, "RPBE": -0.23}], "agreement": {"margin": 0.05, "all methods but RPBE": {"on_each_member's_sign": {"agree": 2, "disagree": 0}, "on_each_pair's_order": {"agree": 1, "disagree": 0}}, "all methods": {"on_each_member's_sign": {"agree": 2, "disagree": 0}, "on_each_pair's_order": {"agree": 1, "disagree": 0}}, "r²SCAN+rVV10 against rev-vdW-DF2": {"on_each_member's_sign": {"agree": 2, "disagree": 0}, "on_each_pair's_order": {"agree": 1, "disagree": 0}, "mean_difference": -0.15, "mean_absolute_difference_as_percent_of_the_mean_size": 25.9, "mean_absolute_difference_in_changes_between_members_as_percent_of_their_mean_size": 10.3}, "optB88-vdW against rev-vdW-DF2": {"on_each_member's_sign": {"agree": 2, "disagree": 0}, "on_each_pair's_order": {"agree": 1, "disagree": 0}, "mean_difference": -0.06, "mean_absolute_difference_as_percent_of_the_mean_size": 10.3, "mean_absolute_difference_in_changes_between_members_as_percent_of_their_mean_size": 0.0}, "RPBE against rev-vdW-DF2": {"on_each_member's_sign": {"agree": 2, "disagree": 0}, "on_each_pair's_order": {"agree": 1, "disagree": 0}, "mean_difference": 0.095, "mean_absolute_difference_as_percent_of_the_mean_size": 16.4, "mean_absolute_difference_in_changes_between_members_as_percent_of_their_mean_size": 12.1}}}, {"quantity": "the barrier, as the rise from the reactants to the highest of them, the top and the products, in eV", "methods_and_checks": ["Plane-wave PAW DFT. rev-vdW-DF2 made the structures and vibrations, from starts that learned potentials proposed, and r²SCAN+rVV10, optB88-vdW and RPBE are single points on those structures. optB88-vdW is close kin to rev-vdW-DF2, so their agreement shows little, and RPBE has no dispersion, so it binds large fragments too weakly. A star marks what is adsorbed. Each fragment is alone in its cell on a clean face, where a film that grows is crowded and rough. Energies are electronic, with no zero-point energy unless they say so. Against 15 barriers of small molecules on Ru, Rh, Ir and NiAl, derived from measurements (three are those of functionals that match molecular beams, one of them RPBE), the mean absolute error was 0.41 eV (46% of the mean size) in rev-vdW-DF2, 0.50 (55%) in r²SCAN+rVV10, 0.35 (39%) in optB88-vdW and 0.16 (18%) in RPBE. On average rev-vdW-DF2 put the 7 from the gas 0.56 eV (77%) too low, the 5 splittings on the surface 0.29 eV (31%) too low and the 3 recombinations 0.28 eV (22%) too high. In rev-vdW-DF2, 29 differences between them of over 0.2 eV (0.87 on average) were 58% off, and 86% had the right sign. So rev-vdW-DF2 missed our pass mark (0.2 eV and 25%, with differences under 50% off and 85% right in sign). RPBE met it. Trends between faces are barely tested. No measured case had a halogen, a precursor or a large ligand, or was on Mo or a silicide."], "members": [{"member": "Al₃Sc(111)", "rev-vdW-DF2": 1.21, "r²SCAN+rVV10": 1.24, "optB88-vdW": 1.18, "RPBE": 1.35}, {"member": "θ-CuAl₂(101)", "rev-vdW-DF2": 1.15, "r²SCAN+rVV10": 1.05, "optB88-vdW": 1.11, "RPBE": 1.23}], "agreement": {"margin": 0.05, "all methods but RPBE": {"on_each_member's_sign": {"agree": 2, "disagree": 0}, "on_each_pair's_order": {"agree": 1, "disagree": 0}}, "all methods": {"on_each_member's_sign": {"agree": 2, "disagree": 0}, "on_each_pair's_order": {"agree": 1, "disagree": 0}}, "r²SCAN+rVV10 against rev-vdW-DF2": {"on_each_member's_sign": {"agree": 2, "disagree": 0}, "on_each_pair's_order": {"agree": 1, "disagree": 0}, "mean_difference": -0.035, "mean_absolute_difference_as_percent_of_the_mean_size": 5.5, "mean_absolute_difference_in_changes_between_members_as_percent_of_their_mean_size": 216.7}, "optB88-vdW against rev-vdW-DF2": {"on_each_member's_sign": {"agree": 2, "disagree": 0}, "on_each_pair's_order": {"agree": 1, "disagree": 0}, "mean_difference": -0.035, "mean_absolute_difference_as_percent_of_the_mean_size": 3.0, "mean_absolute_difference_in_changes_between_members_as_percent_of_their_mean_size": 16.7}, "RPBE against rev-vdW-DF2": {"on_each_member's_sign": {"agree": 2, "disagree": 0}, "on_each_pair's_order": {"agree": 1, "disagree": 0}, "mean_difference": 0.11, "mean_absolute_difference_as_percent_of_the_mean_size": 9.3, "mean_absolute_difference_in_changes_between_members_as_percent_of_their_mean_size": 100.0}}}]}